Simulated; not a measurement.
{"step": "SiH2I2* → SiHI2* + H*", "covered_by": "C6H6*, 3 in the cell, or 1.7 a nm²", "abbreviations": {"C6H6": "benzene, C6H6"}, "face": "C54-TiSi₂(111)", "about": "Part of a network of reactions for the thermal atomic layer deposition of TiSi2 on itself. The slab was cut from the crystal at rev-vdW-DF2's lattice (a = 4.805, b = 8.267, c = 8.541 Å), and is 6.9 Å thick, with its lowest 42% of atoms held and Si outermost. In rev-vdW-DF2 it had the lowest surface energy of 26 endings of 9 low-index faces that aren't polar, each in its smallest cell, at chemical potentials midway between those of the film's equilibria with its two neighbouring solids. In rev-vdW-DF2's tests of this slab with Cl, CO and an adatom, a finer k-mesh than the energies' moved an energy of adsorption by up to 0.01 eV (1.1%), a wider cell (where the site was the same) by 0.006 eV (0.5%), and more held layers by 0.04 eV (3.5%), where the percentages are of those energies' mean size. The film is taken to be this form of the crystal, though it may grow in another, or be amorphous.", "method": "Plane-wave PAW DFT in our DFT code. rev-vdW-DF2 made the structures and vibrations, from starts that learned potentials proposed, and r²SCAN+rVV10, optB88-vdW and RPBE are single points on those structures. optB88-vdW is close kin to rev-vdW-DF2, so their agreement shows little. RPBE has no dispersion, so it binds large fragments too weakly, to the slab and to each other. A star marks what is adsorbed. Energies are electronic, with no zero-point energy unless they say so. PET-MAD ran with D3 dispersion. The slab is Ti32Si64, with its lowest 40 atoms held, in a cell of 1.82 nm² by 25 Å, with a dipole correction. Its k-mesh is 2×2 shifted for structures and 2×2 shifted for energies, which are extrapolated from a Gaussian smearing of 0.2 eV. Each energy had a search for lower electronic states. rev-vdW-DF2's also tested for a magnet, and the other methods have spin only where it found one. In a bond or a structure the slab's atoms are marked (s) and the layer's (l), and z is from the slab's highest atom under the layer alone. Atoms count as bonded within 1.22 times the sum of their covalent radii plus 0.1 Å, and hollows of different stacking aren't told apart. Wavenumbers are with the slab held still, so by the reduced mass the stretch of a bond to one of its atoms is too low, by up to about half where that atom is much the lighter. The layer is held still too, so the stretch of a heavy atom's bond to one of its light atoms can be several times too low. The layer's copies are spectators, and whatever the equation names is added to them. Every structure has that same count, which stay whole on the slab but are arranged anew, and its energy is taken against the layer alone, as its own search arranged it, which needn't be the lowest way. What is added can squeeze the spectators into the rest of a small cell, which can cost more than on a wide face at this coverage. Only a metal atom that is added, bare or in a complex, may bond to spectators, and not if one of its ligands is their like. Any other bond to one counts as another species, and so as another step. Whether such a layer would form, or last at a process's temperature, isn't tested here. Each reactant and product is at its lowest found, in a cell of its own with the whole layer. But SiH2I2* was sought by landing the free molecule, so a lower form may lie behind a barrier. A path may pass through such a form, and the values still count from the given one.", "the_layer_alone_in_rev-vdW-DF2": {"copies_by_their_bonds": {"no bond to the slab": 3}}, "search": "The learned potential PET-MAD began 18 scans and 40 guesses with the bonds half made, tried tops in 96 further arrangements of the spectators, and refined the lowest. DFT tried 3 of its lowest paths, and a lower one may exist. Moves between sites, of the spectators too, are taken to be faster than the step.", "known_errors": ["Against 15 barriers of small molecules on Ru, Rh, Ir and NiAl, derived from measurements (three are those of functionals that match molecular beams, one of them RPBE), the mean absolute error was 0.41 eV (46% of the mean size) in rev-vdW-DF2, 0.50 (55%) in r²SCAN+rVV10, 0.35 (39%) in optB88-vdW and 0.16 (18%) in RPBE. On average rev-vdW-DF2 put the 7 from the gas 0.56 eV (77%) too low, the 5 splittings on the surface 0.29 eV (31%) too low and the 3 recombinations 0.28 eV (22%) too high. In rev-vdW-DF2, 29 differences between them of over 0.2 eV (0.87 on average) were 58% off, and 86% had the right sign. So rev-vdW-DF2 missed our pass mark (0.2 eV and 25%, with differences under 50% off and 85% right in sign). RPBE met it. Trends between faces are barely tested. No measured case had a halogen, a precursor or a large ligand, or was on Mo or a silicide.", "That check is of clean faces. Among spectators only two values were checked, water's binding among O on Ru and CO's barrier to burning among O on Rh (with 0.44 of a layer, against the measured 0.5), and the mean absolute error was 0.18 eV (20% of the mean size) in rev-vdW-DF2, 0.33 (37%) in r²SCAN+rVV10, 0.18 (21%) in optB88-vdW and 0.27 (30%) in RPBE. These are too few for a pass.", "A lower arrangement may exist. A fragment that is no step's reactant has seldom had such a start.", "Of 161 random states and tops on covered faces, a search twice as long from another seed found one lower by over 0.1 eV for 29 (18%), by 1.12 eV at most, and only a higher one for 25. It found one for 1 of the 2 that had none.", "In 14 random cases with no spin in the narrower cells, VASP's r²SCAN+rVV10 gave the saddles' heights over their two ends within 0.008 eV of this program's on average (1.0% of their mean size), and 0.04 eV at worst."], "outcome": "The top is a saddle that was converged on DFT's forces, with a negative curvature along its mode. DFT relaxations from its two sides gave the structures before and after it. Those could stop at 0.05 eV/Å, so either may be a shelf and no true minimum. The Si–H distance is already 1.97 Å in the minimum before this saddle, which is past what counts as a bond. ", "top_above_the_reactants_eV": {"covered": {"rev-vdW-DF2": 0.23, "r²SCAN+rVV10": 0.28, "optB88-vdW": 0.28, "RPBE": 0.18, "range": "0.10 eV, 41% of their mean size (0.05 eV without RPBE)"}}, "top_above_the_free_molecule_eV": {"covered": {"rev-vdW-DF2": -1.05, "r²SCAN+rVV10": -0.93, "optB88-vdW": -1.09, "RPBE": 0.24, "range": "1.33 eV, 161% of their mean size (0.16 eV without RPBE)", "signs": "differ, but only by RPBE's"}}, "top_above_the_products_eV": {"covered": {"rev-vdW-DF2": 0.62, "r²SCAN+rVV10": 0.66, "optB88-vdW": 0.63, "RPBE": 0.66, "range": "0.04 eV, 6% of their mean size (0.04 eV without RPBE)"}}, "rates": {"about": "By transition-state theory, at kT/h over the highest in free energy of the top and the two sides, with no tunnelling, diffusion or count of equivalent paths. Where two fragments meet, a constant is per site, and is to be multiplied by both coverages. The adsorbate's atoms vibrate harmonically on a rigid slab, with imaginary modes and those under 50 cm⁻¹ raised to that, which understates the entropy of what is loosely bound. They leave out the layer's own vibrations and the entropy of its arrangements.", "°C": [200, 300, 400], "forward": {"rev-vdW-DF2_zero_point_change_to_the_top_eV": -0.04, "rev-vdW-DF2_prefactor_over_the_top_at_300_°C_per_s": "2.4e+12", "log10_rate_constant_per_s": {"rev-vdW-DF2": [10.3, 10.7, 11.0], "r²SCAN+rVV10": [9.9, 10.3, 10.6], "optB88-vdW": [9.9, 10.3, 10.6], "RPBE": [10.9, 11.2, 11.4], "range": [1.0, 0.9, 0.8], "range_without_RPBE": [0.4, 0.4, 0.4]}}, "backward": {"rev-vdW-DF2_zero_point_change_to_the_top_eV": -0.03, "rev-vdW-DF2_prefactor_over_the_top_at_300_°C_per_s": "7.2e+12", "log10_rate_constant_per_s": {"rev-vdW-DF2": [6.6, 7.7, 8.5], "r²SCAN+rVV10": [6.1, 7.3, 8.1], "optB88-vdW": [6.4, 7.6, 8.4], "RPBE": [6.1, 7.3, 8.2], "range": [0.5, 0.4, 0.4], "range_without_RPBE": [0.5, 0.4, 0.4]}}, "from_the_gas": {"about": "Of an ideal gas that is trapped at every collision, and then either leaves or takes this step, on 15 sites a nm². It assumes a free way to where the path begins, which may be a ready hole in the layer, so the real chance may be orders of magnitude lower.", "collisions_per_site_and_s_at_10_Pa": [4800.0, 4400.0, 4000.0], "log10_chance_per_collision_if_the_way_in_is_free": {"rev-vdW-DF2": [0.0, 0.0, 0.0], "r²SCAN+rVV10": [0.0, 0.0, 0.0], "optB88-vdW": [0.0, 0.0, 0.0], "RPBE": [-6.8, -6.2, -5.8], "range": [6.8, 6.2, 5.8], "range_without_RPBE": [0.0, 0.0, 0.0]}}}, "in_rev-vdW-DF2": {"apart": {"SiH2I2*": "I to 1 Ti (×2); Si to 1 Si", "H*": "H to 1 Si and 1 Ti", "SiHI2*": "Si to 2 Si and 1 Ti"}, "along_the_path": {"before": {"eV_against_the_top_on_the_structures_mesh": -0.04, "parting_Si2–H3_Å": 1.97, "bonded": "Si to 1 Si and 1 Ti; H to 1 Si and 1 Ti"}, "top": {"eV_against_the_top_on_the_structures_mesh": 0.0, "parting_Si2–H3_Å": 2.46, "bonded": "Si to 1 Si and 1 Ti; H to 1 Si and 1 Ti"}, "after": {"eV_against_the_top_on_the_structures_mesh": -0.28, "parting_Si2–H3_Å": 3.03, "bonded": "Si to 2 Si and 1 Ti; H to 1 Si and 2 Ti"}}, "at_the_top": {"bonds_to_the_slab_Å": {"Si2–Ti(s)": [2.65], "Si2–Si(s)": [2.87], "H3–Si(s)": [1.64], "H3–Ti(s)": [1.9]}, "own_bonds_Å": {"I1–Si2": 2.58, "Si2–H4": 1.51, "Si2–I5": 2.56}, "bader_charge_e": -1.05, "bader_charges_e": {"I1": -0.47, "Si2": 1.12, "H3": -0.59, "H4": -0.64, "I5": -0.47}, "work_function_eV": {"the_layer_alone": 4.35, "with_it": 4.81}, "wavenumbers_cm-1": "198i 25 27 31 60 61 92 208 272 293 648 693 1097 1309 2019", "to_the_nearest_spectators_Å": ["I1–H(l) 3.24", "I5–H(l) 3.25", "I5–H(l) 3.63"], "structure_Å": "I1 0.00 0.00 3.11; Si2 0.68 -1.98 1.61; H3 -1.07 -0.81 0.32; H4 -0.25 -3.01 2.23; I5 2.86 -2.70 2.74; Ti(s) 0.29 -1.31 -0.92; Si(s) 1.07 -3.66 -0.68; Si(s) -2.07 -2.06 -0.05; H(l) -0.09 3.23 3.24; H(l) 3.58 0.43 3.23; H(l) 6.46 -2.47 3.15"}}, "notes": ["On the clean face's lowest proposed path DFT found no saddle, as it only falls towards the products, so there is no top to compare.", "Some of the clean face's values are from a cell of another width."], "doubts": ["The barrier to getting through the layer from the gas has no estimate here, and may be what limits this step.", "Some of these results are doubtful; see the notes after them."], "notes_on_the_results": {"doubts": ["In rev-vdW-DF2 3 of 6 starts of SiH2I2* didn't stay as they were. The lowest of those became SiHI2* + H*, 0.04 eV above the given state, which may be short-lived.", "On PET-MAD 15 of 56 starts of SiH2I2* broke up, so it may split where it reaches the slab, as most of those starts put it in a ready hole in the layer. Its state is only the lowest that stayed whole."]}, "run_times": ["a search for a fragment's layers with the learned potential PET-MAD (192 atoms): 5,663 s on 16 vCPUs (AMD EPYC).", "anneals by molecular dynamics, and relaxations with a learned potential, and not DFT (132 atoms): 143 s on one shared H100.", "relaxations with a learned potential, and not DFT (132 atoms): 3 s on one shared H100.", "rev-vdW-DF2 relaxation of a slab in our DFT code, 4 runs (132 atoms): 192 to 464 s each on 16 vCPUs (AMD EPYC).", "rev-vdW-DF2 single point on a slab in our DFT code, with a search for lower electronic states, 3 runs (132 to 137 atoms): 32 to 344 s each on 16 vCPUs (AMD EPYC).", "a search for a fragment's poses with the learned potential PET-MAD (101 atoms): 769 s on 16 vCPUs (AMD EPYC).", "a search for a step's saddles with the learned potential PET-MAD, 2 runs (101 to 137 atoms): 1,245 to 3,646 s each on 16 vCPUs (AMD EPYC, Intel Xeon).", "a search for a fragment's poses among spectators with the learned potential PET-MAD (137 atoms): 1,456 s on 16 vCPUs (Intel Xeon).", "rev-vdW-DF2 search for a saddle and its ends in our DFT code, with the learned potential PET-MAD choosing the steps, 4 runs (137 atoms): 550 to 1,761 s each on 16 vCPUs (AMD EPYC, Intel Xeon).", "r²SCAN+rVV10 single point on a slab in our DFT code, with a search for lower electronic states, 2 runs (132 to 137 atoms): 116 to 161 s each on 16 vCPUs (AMD EPYC).", "optB88-vdW single point on a slab in our DFT code, with a search for lower electronic states, 2 runs (132 to 137 atoms): 52 to 62 s each on 16 vCPUs (AMD EPYC, Intel Xeon).", "RPBE single point on a slab in our DFT code, with a search for lower electronic states, 2 runs (132 to 137 atoms): 42 to 50 s each on 16 vCPUs (AMD EPYC, Intel Xeon).", "rev-vdW-DF2 force constants of an adsorbate by finite differences in our DFT code (137 atoms): 604 s on 16 vCPUs (AMD EPYC)."]}